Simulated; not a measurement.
{"formula": "TlCuSbS3", "space_group": "Cmcm", "property": "relaxed structure and formation energy", "method": {"name": "r²SCAN", "program": "our DFT code", "known_error": "On compounds other than oxides and halides in our tests, it missed measured formation enthalpies by 0.06 eV per atom and volumes by 1.6% on average. Its competing phases and elements may have used any of our builds. Put on one zero, their energies agreed within 0.13 meV per atom in nine of ten, but about one magnetic run in fifty ended in another state."}, "notes": ["A learned potential took the relaxation's first steps, and DFT finished it. No distortion of lower symmetry was looked for, except any that an order of spins or orbitals brings, so the crystal may be unstable against one.", "The values with spin–orbit coupling rest on a further run, with no atom moved. All the others leave it out. In our tests on six compounds, our DFT code and VASP differed by 0.01 eV per atom on average in the coupling's effect on the formation energy.", "The hull is built from a list of measured and predicted phases of these elements, in the same method. Most of those were relaxed by a learned potential and then loosely by DFT, which in a few left the potential's cell as it was.", "In our tests the cohesive energies of 22 transition metals missed by 0.4 eV per atom on average, and a compound carries its elements' errors in proportion.", "Without spin–orbit coupling, which lowers free atoms of Tl, Pb, Bi and Po, the cohesive energy is too high.", "The states at the Fermi level are averaged over about 0.1 eV.", "A label such as S1 counts that element's sites, in the structure's order.", "The formation energy is relative to hcp Tl, fcc Cu, rhombohedral Sb and orthorhombic S₈.", "Our list of phases has no other structure of this formula, so none was compared."], "structure": {"cell": {"a": 3.879, "b": 13.393, "c": 10.387}, "sites": [["Tl", "4c", 0, 0.2747, 0.25], ["Cu", "4c", 0, 0.5804, 0.25], ["Sb", "4a", 0, 0, 0], ["S", "4c", 0, 0.9691, 0.25], ["S", "8f", 0, 0.3669, 0.5431]], "relaxed_in": "r²SCAN", "before_relaxation": {"source": "a calculated one from the Alexandria database", "space_group": "Cmcm", "cell": {"a": 3.912, "b": 13.475, "c": 10.485}, "sites": [["Tl", "4c", 0, 0.2739, 0.25], ["Cu", "4c", 0, 0.5775, 0.25], ["Sb", "4a", 0, 0, 0], ["S", "4c", 0, 0.9693, 0.25], ["S", "8f", 0, 0.3668, 0.5443]]}}, "values": {"formation_energy_eV_per_atom": -0.293, "energy_above_hull_meV_per_atom": 85, "cohesive_energy_eV_per_atom": 3.19, "band_gap_eV": 0.0, "states_at_fermi_level_per_eV_per_atom": 0.51, "unenhanced_sommerfeld_coefficient_mJ_per_K2_per_mol_of_atoms": 1.2, "density_g_per_cm3": 5.98, "volume_Å3_per_atom": 22.48, "magnetic_order": "none", "formation_energy_with_spin_orbit_eV_per_atom": -0.263, "band_gap_with_spin_orbit_eV": 0.0, "states_at_fermi_level_with_spin_orbit_per_eV_per_atom": 0.51, "dimensions_of_bonding": 3, "is_polar": false, "nearest_neighbours_Å": {"Cu–S": 2.26, "Sb–S": 2.63, "Tl–Cu": 3.25}, "neighbours": {"Tl": "2 Cu at 3.25 Å and 4 S (2 at 3.25 and 2 at 3.29 Å) [TlS₄, all to one side, with angles of 72, 73 and 136°; 4 more S at 3.46 Å]", "Cu": "4 S (2 at 2.26 and 2 at 2.45 Å) and 2 Tl at 3.25 Å [CuS₄, with angles of 101, 105 and 144°]", "Sb": "6 S (2 at 2.63 and 4 at 2.67 Å) [SbS₆ octahedron, angles 87 to 93°]", "S1": "2 Cu at 2.45 Å, 2 Sb at 2.63 Å and 2 Tl at 3.25 Å", "S2": "1 Cu at 2.26 Å, 2 Sb at 2.67 Å and 1 Tl at 3.29 Å"}, "shortest_distances_of_other_pairs_Å": {"Cu–Sb": 3.42, "Tl–Tl": 3.88, "Cu–Cu": 3.88, "Sb–Sb": 3.88}, "lowest_mixture_of_other_formulas": [{"formula": "TlSbS2", "space_group": "P-1", "share_of_atoms": 0.667, "formation_energy_eV_per_atom": -0.42}, {"formula": "CuS", "space_group": "R-3m", "share_of_atoms": 0.333, "formation_energy_eV_per_atom": -0.293, "structure_is_from": "our own calculations"}], "energy_above_that_mixture_meV_per_atom": 85}, "notes_on_the_results": {"notes": ["Through its 4 S, Tl shares edges with 1 Cu and 4 Sb, and corners with 2 Tl (Tl–S–Tl 73°) and 4 Cu. Through its 4 S, Cu shares edges with 1 Tl and 4 Sb, and corners with 4 Tl and 2 Cu (Cu–S–Cu 105°). Through its 6 S, Sb shares edges with 4 Tl, 4 Cu and 2 Sb, and corners with 2 Sb (Sb–S–Sb 162°).", "The CuS in the mixture lies 8 meV per atom below a measured form, which is in space group P6_3/mmc (COD 9009723).", "No lower state came from starting with parallel or opposed spins."]}, "run_times": {"relaxation_and_ground_state": ["The learned potential PET-MAD, first guess at the structure, which DFT may not use (12 atoms): 13 s on 4 vCPUs (AMD EPYC).", "Our DFT code, r²SCAN single point, 6 runs (12 atoms): from 7 s (144 k-points, light settings) to 18 s (144 k-points, spin-polarised, light settings) on 4 vCPUs (AMD EPYC), summing to 73 s.", "Our DFT code, r²SCAN single point, 4 runs (24 atoms, 72 k-points, spin-polarised, light settings): 8 to 10 s each on 16 vCPUs (AMD EPYC), summing to 35 s.", "Our DFT code, r²SCAN relaxation, 2 runs (12 atoms): 9 s (432 k-points, 3 steps) and 10 s (180 k-points, 8 steps) on 16 vCPUs (AMD EPYC).", "Our DFT code, r²SCAN single point with band energies (12 atoms, 160 k-points, bands at 160 k-points): 9 s on 16 vCPUs (AMD EPYC).", "Our DFT code, r²SCAN single point with density of states (12 atoms, 96 k-points, 768-point k-mesh for the density of states): 7 s on 16 vCPUs (AMD EPYC).", "Our DFT code, r²SCAN+SOC single point with density of states (12 atoms, 96 k-points, 768-point k-mesh for the density of states): 19 s on 16 vCPUs (AMD EPYC).", "Together these used 29 vCPU-minutes."]}}